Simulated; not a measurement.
{"formula": "LiCa2InGe2", "space_group": "Pnma", "property": "refractive index and optical absorption", "method": {"name": "r²SCAN by independent particles, moved to HSE06's gap, without excitons, local fields, phonons or spin–orbit coupling", "program": "dft", "known_error": "In our tests on 54 crystals with direct gaps over 1.2 eV, it missed the refractive index measured below the gap by 3% on average, while Abbe numbers were about a quarter too high, and absorption near the edge was often only half the measured."}, "caution": "The crystal's structure or ground state is in some doubt; see the notes after the results.", "values": {"refractive_index_at_long_wavelengths": 4.25, "electronic_permittivity": 18.1, "refractive_index_at_589_nm": 5.2, "refractive_index_at_589_nm_by_polarisation": {"along a": 5.65, "along b": 5.27, "along c": 4.67}, "birefringence_at_long_wavelengths": 0.384, "birefringence_at_589_nm": 0.973, "abbe_number": null, "onset_of_direct_absorption_at_1_per_μm_eV": 0.74, "onset_above_band_gap_eV": 0.43, "onset_of_direct_absorption_at_10_per_μm_eV": 1.46, "direct_absorption_at_589_nm_per_μm": 48, "efficiency_of_an_ideal_solar_cell_0.5_μm_thick_by_direct_absorption_percent": 4.7}, "structure": {"cell": {"a": 7.234, "b": 4.423, "c": 16.834}, "sites": [["Li", "4c", 0.0132, 0.25, 0.0671], ["Ca", "4c", 0.0094, 0.25, 0.7797], ["Ca", "4c", 0.1571, 0.25, 0.5625], ["In", "4c", 0.1587, 0.25, 0.3464], ["Ge", "4c", 0.2289, 0.25, 0.9363], ["Ge", "4c", 0.2765, 0.25, 0.1861]], "relaxed_in": "r²SCAN", "starting_structure": "a measured one from the Crystallography Open Database"}, "ground_state": {"method": "r²SCAN", "program": "dft", "energy_above_hull_meV_per_atom": 0, "magnetic_order": "none"}, "notes_on_the_results": {"notes": ["Every transition is moved up by 0.12 eV, which makes the least direct gap 0.32 eV, as in HSE06. That is also its band gap.", "The transition across r²SCAN's least direct gap, at Γ, is forbidden or nearly so: its Kane energy 2|p|²/m is under 0.01 eV. The first transition at that point whose mean Kane energy is 1 eV or more lies 0.38 eV higher.", "Direct absorption that is under 1 per μm, but can still matter in a thick piece, begins at the least direct gap of 0.32 eV.", "Some polarisation reaches 1 per μm at 0.72 eV, and at 0.93 eV all of them do, a spread of 0.21 eV. By axis, it is first reached at 0.72 eV along a, 0.93 eV along b and 0.72 eV along c.", "Up to 7 eV, the mean ε₂, smoothed, has a peak of 29 at 2.4 eV.", "Light of 589 nm lies above the direct gap, so the index there is the real part of a complex one, which we haven't tested and which can change fast with the wavelength. The mean index doesn't rise from 656 nm to 486, where it is 5.33 and 4.30, so it has no Abbe number.", "Sunlight (AM1.5G) offers 68.8 mA/cm² above the band gap of 0.32 eV, of which a film 500 nm thick on a mirror, with no reflection at its front, absorbs 58.4. With only the radiative loss of a perfect absorber with that gap, a film's efficiency would be 4.7%.", "The onsets share the error of HSE06's gap. In our tests on 27 semiconductors to which it gave under 1 eV, HSE06 missed the measured gap by 0.2 eV on average.", "The remaining notes are on the crystal's structure and ground state.", "In r²SCAN, a gap as narrow as this crystal's is often half the real one, or less."]}, "run_times": {"this_property": ["HSE06 single point with band energies, 3 runs (24 atoms, 30 k-points): from 51 s (bands at 4 k-points) to 71 s (bands at 7 k-points) on 32 vCPUs (AMD EPYC), summing to 3.0 min.", "r²SCAN single point with independent-particle optics, 2 runs (24 atoms, 72 k-points): 26 s (1 k-point for the optics, 70 empty bands) and 9.3 min (141 empty bands) on 16 vCPUs (AMD EPYC).", "Together these used 4.2 vCPU-hours."]}}